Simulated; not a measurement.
{"formula": "La2YPt4Ge3", "space_group": "P-4m2", "property": "Bader charges", "method": {"name": "r²SCAN, with Bader's analysis of the density", "program": "our DFT code", "known_error": "In our tests on over 100 crystals, our DFT code's and VASP's mean charges of an element differed by 0.01 e in the median, and by about 0.3 e at most, in perchlorates, where our DFT code's match a calculation with all the electrons."}, "notes": ["Sites are numbered by element in the order of the structure's list, and are given only where an element's atoms differ by 0.05 e or more.", "A Bader charge is not an oxidation state: in a salt it's usually smaller, and in an alloy it also counts how the atoms share the space.", "Our own script averages the atoms' charges, and gives any maximum of the density on a bond between two like atoms of a non-metal or metalloid to those atoms.", "Electrons between the atoms, as in an electride, count as an atom's unless the density has a maximum there.", "The values leave out spin–orbit coupling."], "values": {"mean_charges_e": {"La": 1.63, "Y": 1.64, "Pt": -1.22, "Ge": 0.0}, "charges_of_unlike_sites_e": {"Pt1": -0.93, "Pt2": -0.93, "Pt3": -1.52, "Ge1": -0.51, "Ge2": 0.25}, "mean_basin_volumes_Å3": {"La": 21.7, "Y": 15.0, "Pt": 24.5, "Ge": 17.6}}, "structure": {"cell": {"a": 4.328, "c": 11.166}, "sites": [["La", "2g", 0, 0.5, 0.2741], ["Y", "1a", 0, 0, 0], ["Pt", "1c", 0.5, 0.5, 0.5], ["Pt", "1d", 0, 0, 0.5], ["Pt", "2g", 0, 0.5, 0.8421], ["Ge", "1b", 0.5, 0.5, 0], ["Ge", "2g", 0, 0.5, 0.6202]], "relaxed_in": "r²SCAN", "starting_structure": "a calculated one from the Alexandria database"}, "ground_state": {"method": "r²SCAN", "program": "our DFT code", "energy_above_hull_meV_per_atom": 111, "magnetic_order": "none"}, "run_times": {"this_property": ["Our DFT code, r²SCAN single point with Bader charges (10 atoms, 384 k-points): 57 s on 4 vCPUs (Intel Xeon)."]}}